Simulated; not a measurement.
{"formula": "Y5Sc3", "space_group": "Cmmm", "property": "plasma frequency and Fermi velocity", "method": {"name": "r²SCAN", "program": "The DFT code and BoltzTraP2 26.3.1", "known_error": "In our tests on 28 metals, its plasma frequencies missed the measured ones by 13% in the median and were mostly too high, most of all in the magnets Fe and FeSn, at 1.7 and 2.6 times the measured."}, "notes": ["BoltzTraP2 interpolated the bands from 1323 irreducible k-points. The sums over the Fermi surface are at 300 K, without spin–orbit coupling. The plasma frequency is Drude's, unscreened. All electrons are taken to have one mean free path λ, which isn't calculated. Correlations that make electrons heavier are left out.", "These are the figures of the magnetic order that is given, and can change much with that order.", "The remaining notes are on the crystal's structure and ground state.", "r²SCAN can give a metal moments that are too large, or that the real one lacks, and can choose the wrong order."], "values": {"plasma_frequency_eV": 2.17, "rms_fermi_velocity_1e5_m_per_s": 2.02, "resistivity_times_mean_free_path_1e-16_ohm_m2": 23.4, "lowest_plasma_frequency_eV": 1.83, "highest_plasma_frequency_eV": 2.36, "resistivity_times_mean_free_path_along_best_axis_1e-16_ohm_m2": 20.3, "resistivity_times_mean_free_path_along_worst_axis_1e-16_ohm_m2": 28.8}, "structure": {"cell": {"a": 9.49, "b": 10.187, "c": 5.077}, "sites": [["Y", "2a", 0, 0, 0], ["Y", "4e", 0.25, 0.25, 0], ["Y", "4h", 0.2568, 0, 0.5], ["Sc", "2b", 0.5, 0, 0], ["Sc", "4j", 0, 0.2545, 0.5]], "relaxed_in": "r²SCAN", "starting_structure": "a calculated one from the Alexandria database"}, "ground_state": {"method": "r²SCAN", "program": "dft", "energy_above_hull_meV_per_atom": 86, "magnetic_order": "antiferromagnetic"}, "notes_on_the_results": {"notes": ["The plasma frequency is 2.36 eV along c, 2.27 along b and 1.83 along a, with a root mean square of 2.17. On their own k-mesh, these sums have 1.35 states per eV and atom at the Fermi level.", "The resistivity times λ is 20.3 × 10⁻¹⁶ Ω m² along c, 22.5 along b and 28.8 along a, with a harmonic mean of 23.4."]}, "run_times": {"this_property": ["r²SCAN single point with band energies, 10 runs (16 atoms, 200 k-points, spin-polarised): from 69 s (bands at 39 k-points) to 3.2 min (bands at 320 k-points) on 16 vCPUs (Intel Xeon), summing to 23 min.", "BoltzTraP2, band interpolation and Boltzmann transport, 5 runs (16 atoms, 26 bands): from 4 s (39 irreducible k-points) to 15 s (1,323 irreducible k-points) on 4 vCPUs (Intel Xeon), summing to 33 s.", "Together these used 6.0 vCPU-hours."]}}